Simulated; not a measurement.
{"formula": "LiTlCdO3", "space_group": "P2_1/m", "property": "electric field gradients and quadrupole couplings", "method": {"name": "r²SCAN", "program": "dft", "known_error": "In our tests on 74 crystals, 83 quadrupole couplings of various elements lay typically 10% from the measured ones, and within 25% four times in five, though small ones can be far off."}, "notes": ["The gradients are for atoms at rest. Vzz is the tensor's principal value of largest size. A coupling is the size of eQVzz/h, for the isotope's tabulated quadrupole moment Q (Stone, IAEA, INDC(NDS)-0833, 2021). A site's number counts its element's sites in the structure's order.", "Spin–orbit coupling is left out, which can move the gradients at and beside Tl. In our tests it moved some heavy elements' by next to nothing, and Bi's in Bi₂Se₃ by over half.", "We haven't compared a gradient at Tl with measurement, so the known error doesn't cover it.", "The remaining notes are on the crystal's structure and ground state.", "The gap of an oxide of Zn, Cd, In or tetravalent Sn in r²SCAN is often half the real one."], "values": {"sites": {"Li": {"Vzz_1e21_V_per_m2": -0.1, "asymmetry": 0.5, "Vzz_axis": "along b", "isotope": "7Li", "quadrupole_coupling_size_MHz": 0.096, "highest_NQR_line_MHz": 0.05}, "Tl": {"Vzz_1e21_V_per_m2": 14.1, "asymmetry": 0.14}, "Cd": {"Vzz_1e21_V_per_m2": -2.87, "asymmetry": 0.69}, "O1": {"Vzz_1e21_V_per_m2": -1.45, "asymmetry": 0.05, "isotope": "17O", "quadrupole_coupling_size_MHz": 0.895, "highest_NQR_line_MHz": 0.268}, "O2": {"Vzz_1e21_V_per_m2": -5.19, "asymmetry": 0.41, "isotope": "17O", "quadrupole_coupling_size_MHz": 3.21, "highest_NQR_line_MHz": 0.934}, "O3": {"Vzz_1e21_V_per_m2": 4.16, "asymmetry": 0.07, "isotope": "17O", "quadrupole_coupling_size_MHz": 2.58, "highest_NQR_line_MHz": 0.772}}}, "structure": {"cell": {"a": 5.855, "b": 3.286, "c": 7.733, "beta": 91.4}, "sites": [["Li", "2e", 0.1936, 0.25, 0.0052], ["Tl", "2e", 0.5827, 0.25, 0.3012], ["Cd", "2e", 0.9214, 0.25, 0.6767], ["O", "2e", 0.2594, 0.25, 0.5095], ["O", "2e", 0.6023, 0.25, 0.832], ["O", "2e", 0.9102, 0.25, 0.1583]], "relaxed_in": "r²SCAN", "starting_structure": "a calculated one from the Alexandria database"}, "ground_state": {"method": "r²SCAN", "program": "dft", "energy_above_hull_meV_per_atom": 48, "magnetic_order": "none"}, "run_times": {"this_property": ["r²SCAN single point with electric field gradients (12 atoms, 240 k-points): 23 s on 4 vCPUs (Intel Xeon)."]}}